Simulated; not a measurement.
{"formula": "FeB2", "space_group": "Pnma", "property": "band gap", "method": {"name": "HSE06, without phonons or spin–orbit coupling, but for the values that name the coupling", "program": "dft", "known_error": "In our tests on eight compounds of Cr, Fe, Co or Ni without moments, HSE06's gap was always wider than the measured one, by 0.5 to 2.3 eV, about as much as it lay above plain r²SCAN's."}, "notes": ["If this gap lies between the filled and the empty d levels of Fe, HSE06 may overstate it, since in pyrite it sets such levels over 1 eV farther apart than GW does (Zhang and Jiang, 2021, Front. Chem. 9, 747972).", "Coordinates of k are in the reciprocal axes of the conventional cell.", "The remaining notes are on the crystal's structure and ground state.", "r²SCAN puts the magnetic metals Cr, Fe and Co too low in energy beside many of their compounds, so one that has been made can seem unstable, most of all where that element is among its competing phases."], "structure": {"cell": {"a": 4.788, "b": 4.775, "c": 3.714}, "sites": [["Fe", "4c", 0.0194, 0.25, 0.1248], ["B", "8d", 0.1615, 0.0687, 0.607]], "relaxed_in": "r²SCAN", "starting_structure": "a calculated one from the Materials Project"}, "values": {"band_gap_eV": 1.18, "gap_type": "indirect", "valence_top_at": "zone-boundary point k = (0, 0.5, 0.5)", "conduction_bottom_at": "zone-boundary point k = (0.5, 0, 0.5)", "least_direct_gap_eV": 1.4, "least_direct_gap_at": "zone-boundary point k = (0.5, 0, 0.5)", "band_gap_with_spin_orbit_eV": 1.18}, "ground_state": {"method": "r²SCAN", "program": "dft", "energy_above_hull_meV_per_atom": 40, "band_gap_eV": 0.54, "magnetic_order": "none"}, "notes_on_the_results": {"notes": ["Spin–orbit coupling doesn't change the gap in r²SCAN on this structure, and so is taken not to change HSE06's."]}, "run_times": {"this_property": ["HSE06 single point with band energies (12 atoms, 250 k-points, bands at 8 k-points): 58 s on 16 vCPUs (AMD EPYC 7R43).", "r²SCAN+SOC single point with band energies (12 atoms, 160 k-points, with a search for the band edges over many further k-points): 9 s on 16 vCPUs (AMD EPYC).", "Together these used 18 vCPU-minutes.", "Of these, the runs added for a study of the band edges with spin–orbit coupling (methods run: r²SCAN+SOC) used 2.4 vCPU-minutes.", "A calculation may also rest on runs that weren't added for it."]}}